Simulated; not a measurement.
{"formula": "AgNb(PO4)2", "space_group": "C2/m", "property": "point defect", "of": {"defect": "interstitial Ag"}, "method": {"name": "r²SCAN supercell at one k-point, searched from several starting structures in PBEsol, corrected for its size, and set against HSE06's band edges", "program": "VASP 6.6.1, with our DFT code for the band edges and the permittivity, and pydefect 0.10.1 for the correction"}, "notes": ["Charges from +3 to −1 were calculated, in a supercell of 48 atoms whose images lie 9.6 Å apart. There, at one mean-value k-point, away from Γ, VASP relaxed 13 defect structures with PBEsol, and then, with r²SCAN, the best at each charge that the defect held. A relaxation stops, often at its first step in the second functional, once it is predicted to gain under 4 meV more in the first or 8 meV in the second, and that gain is counted. One that runs out of steps may have up to 50 meV left. The size correction (after Kumagai and Oba) uses a static permittivity of 7.0 to 11.9 by axis.", "Each charge's spin was chosen at a k-point that splits degenerate levels, and in PBEsol unless another came close there, so a higher one may be the true one. Only its likeliest places were calculated, so a lower one may have been missed. Only the nearest neighbours are listed, so longer bonds may be left out.", "The remaining notes are on the crystal's structure and ground state.", "r²SCAN puts Cu's and Ag's filled d levels too high, so such a compound's gap is typically 0.8 to 1.5 eV too narrow, and can close."], "caution": "Some of these results are doubtful; see the notes after them.", "structure": {"cell": {"a": 8.635, "b": 5.275, "c": 8.038, "beta": 98.95}, "sites": [["Ag", "2a", 0, 0, 0], ["Nb", "2c", 0, 0, 0.5], ["P", "4i", 0.3177, 0, 0.2892], ["O", "4i", 0.1997, 0, 0.4176], ["O", "4i", 0.2401, 0, 0.1112], ["O", "8j", 0.076, 0.2647, 0.6672]], "relaxed_in": "r²SCAN", "starting_structure": "a calculated one from the Alexandria database"}, "values": {"stable_charges": null, "transition_levels": null, "formation_energy_with_fermi_level_at_valence_band_top_eV": null, "formation_energy_with_fermi_level_in_mid_gap_eV": null}, "ground_state": {"method": "r²SCAN", "program": "our DFT code", "energy_above_hull_meV_per_atom": 16, "magnetic_order": "none"}, "notes_on_the_results": {"notes": ["The band edges are HSE06's, by our DFT code, 3.0 eV apart. Aligned by the mean electrostatic potential, HSE06's valence-band top lies 0.82 eV below r²SCAN's, and its conduction-band bottom 0.36 eV above r²SCAN's, whose gap is 1.81 eV with the supercell's settings. Unless it is said below, a deep level stays put while those edges move, so its depth changes by that edge's shift.", "The defect's levels aren't settled, since at a charge of +1 the whole cell rearranged. Started from the same rearrangement, the perfect supercell gains nothing that matters in PBEsol, so the rearrangement is the defect's own, and reaches too far for this cell.", "The study goes on without counting those runs of the defect, so none of the numbers below is settled. As the Fermi level rises through the gap, the defect's charge goes from +2 to +1, then 0. (+2/+1) lies 0.04 eV above the valence-band top and 2.95 eV below the conduction-band bottom. (+1/0) isn't settled: at a charge of 0, not every starting structure settled in the search for a distortion that traps its electron. It isn't known whether the defect can turn negative.", "At a charge of +1, it has 2 O at 2.30 to 2.79 Å. At a charge of +2, with one unpaired electron and 72% of the atoms' spin on five Ag, it has 2 O at 2.27 Å.", "Formation energy, not settled: 0.21 eV with the Fermi level in mid-gap (−1.33 eV at the valence-band top and 1.52 eV or less at the conduction-band bottom), under the conditions of growth that favour the defect most, with a chemical potential, counted from the element at 0 K, of 0.00 eV for Ag, in equilibrium with elemental Ag. Under the conditions that favour it least, it costs 0.23 eV more. Where the energy is below zero, the defect would form until it had moved the Fermi level. These energies put the crystal 16 meV per atom above its competing phases of other formulas, which is within the functional's error, so it is taken as level with them, which narrows the chemical potentials' range or fixes them.", "At a charge of +1 at least one starting structure didn't settle, or rearranged the whole cell, and is left out. Where Ag has a partly filled d or f shell, its levels are less sure, since r²SCAN misplaces such a shell. That near the valence-band top, and at so high a charge, (+2/+1) may not lie in the gap at all, given the error of the correction for the cell's size.", "These further numbers aren't settled. Another state at a charge of +1 isn't counted, since the whole cell rearranged. If it is counted, then by r²SCAN's own states, at +3, +2, +1 and −1, the charge is +1 throughout the gap. The formation energy in mid-gap is then −0.22 eV, under the conditions of growth that favour the defect most. At a charge of 0 the search for a trapped electron found one that is bound by 1.08 eV, but without the electron that structure relaxes in PBEsol to 0.27 eV below the counted one at +1. The distortion that traps the electron costs 0.42 eV, so that its light would peak at 1.49 eV. With a calculated band mass of 1.3 free-electron masses, a hydrogen-like model would bind the electron at a charge of 0 by roughly 0.19 eV."], "on_the_method": {"known_error": "This sort of defect wasn't checked systematically, but donors' levels deeper than 0.1 eV were 0.4 eV from measured ones on average, and anion vacancies' 0.6 eV; formation energies were 0.5 eV off for Schottky and Frenkel pairs, nearly all in halides, and a like calculation of neutral oxygen vacancies was 0.8 eV off."}}, "run_times": {"this_property": ["Our DFT code, r²SCAN single point (12 atoms, 63 k-points): 8 s on 4 vCPUs (Intel Xeon).", "Our DFT code, HSE06 single point with band energies (12 atoms, 63 k-points, bands at 5 k-points): 1.8 min on 16 vCPUs (Intel Xeon).", "Our DFT code, r²SCAN single point with band energies (12 atoms, 108 k-points, bands at 4 k-points): 8 s on 4 vCPUs (Intel Xeon).", "Our DFT code, r²SCAN DFPT Γ-point phonons, permittivity and Born charges with their ground state (12 atoms, 96 k-points, further k-points of its own for the field's response): 28 s on 16 vCPUs (AMD EPYC).", "pydefect, finite-size charge corrections, 24 runs: 2 to 3 s each on 4 vCPUs (Intel Xeon), summing to 53 s.", "Its runs, timed or not, include those on the perfect crystal, and any on an element, but not those behind its hull of competing phases."]}}